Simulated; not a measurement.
{"formula": "CaV4O9", "space_group": "P4/n", "property": "orbital make-up of the electronic states", "method": {"name": "r²SCAN+U (U = 1 eV on V), with Löwdin's projections of the states", "program": "our DFT code", "known_error": "In our tests on eleven compounds of Cr to Ni, VASP's U, which acts on other orbitals than our DFT code's, gave the d states 1 to 9 points more of the valence edge, in one made the lowest empty state another band's, and moved the d states' centre up by up to 0.4 eV and the anion's p down by up to 0.6 in the five where those were compared, while another choice of orbitals often changes a share by 10 to 60% of itself."}, "notes": ["Our DFT code projects the states on free atoms' orbitals, made orthogonal by Löwdin's method, and our own script averages over energy, so counts and shares are approximate.", "A shell's centre is the mean energy of the middle 80% of its filled states, over all its element's atoms, and its marks are the means around their 10% and 90% points. Its count includes its share of the bonds, so a formally empty shell has one too.", "What a shell has below the lowest energy that is counted, as in the 2s bands of N, O and F, is left out, so its count can be short.", "Energies are from the valence-band top, and states are counted down to −12 eV. A shell may have gaps between its marks, so its centre is a mean and needn't be a level. Weight in a distant band can pull a mark far out, and the centre too.", "The U lowers the filled states of the shell that it acts on and raises the empty ones, so these figures depend on its size.", "The shares of the highest filled and the lowest empty state are means over any states that are degenerate with them. Those within 0.3 eV can differ, since a flatter band nearby can outweigh that state.", "The rest of the states lies in shells that aren't named, such as most elements' outer s, or in no orbital, as between the atoms. Most metals' empty p shells aren't projected on, so their neighbours' counts and shares take in part of that weight.", "The empty d shell of Ca is projected on for the shares, and not for the counts.", "The d shell of Ca is wide enough to take in part of the neighbours' states, so its weight in the filled states can be too high.", "The remaining notes are on the crystal's structure and ground state.", "r²SCAN+U can choose the wrong magnetic order, or give one to a crystal that really has none.", "A U can give moments to a compound with one d electron that really has none, as it does the metal SrVO₃, and VO₂, whose ions really pair."], "caution": "The crystal's structure or ground state is in some doubt; see the notes after the results.", "values": {"filled_shells": {"V 3d": {"electrons_per_atom": 3.0, "centre_eV": -3.38, "lower_mark_eV": -5.7, "upper_mark_eV": -0.1}, "O 2p": {"electrons_per_atom": 4.9, "centre_eV": -3.9, "lower_mark_eV": -5.7, "upper_mark_eV": -2.5}}, "shares_within_0.3_eV_of_the_valence_band_top_percent": {"V 3d": 80, "O 2p": 18, "the rest": 2}, "shares_within_0.3_eV_of_the_conduction_band_bottom_percent": {"V 3d": 74, "O 2p": 20, "Ca 3d": 2, "the rest": 5}, "shares_of_the_highest_filled_state_percent": {"V 3d": 82, "O 2p": 16, "Ca 3d": 1, "the rest": 2}, "shares_of_the_lowest_empty_state_percent": {"V 3d": 73, "O 2p": 22, "Ca 3d": 2, "the rest": 3}}, "structure": {"origin_choice": 2, "cell": {"a": 8.303, "c": 5.007}, "sites": [["Ca", "2c", 0.25, 0.25, 0.3361], ["V", "8g", 0.0367, 0.6589, 0.1306], ["O", "2a", 0.25, 0.75, 0], ["O", "8g", 0.0002, 0.3227, 0.5552], ["O", "8g", 0.0434, 0.1431, 0.0334]], "relaxed_in": "r²SCAN+U (U = 1 eV on V)", "starting_structure": "a measured one from the Crystallography Open Database"}, "ground_state": {"method": "r²SCAN+U", "program": "our DFT code", "energy_above_hull_meV_per_atom": 6, "magnetic_order": "antiferromagnetic", "kind_of_order_is_decided_in_this_method": false}, "notes_on_the_results": {"notes": ["The remaining notes are on the crystal's structure and ground state.", "Learned potentials relaxed some other structures of this formula and put them higher, and DFT didn't calculate them, so one may still be lower.", "The magnetic order is undecided, since the lowest states are too close to rank with confidence.", "The electrons with a U may settle in several states, and this is the lowest that a search found in this cell."]}, "run_times": {"this_property": ["Our DFT code, r²SCAN+U single point with density of states, 2 runs (56 atoms, 3×3×3 k-mesh, 294-point k-mesh for the density of states, spin-polarised): 4.0 to 9.2 min each on 16 vCPUs (AMD EPYC).", "Of these, the runs added for the analysis of the shells used 2.4 vCPU-hours.", "Of these, the runs added for the analysis of the band edges used 64 vCPU-minutes."]}}